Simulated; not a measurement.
{"formula": "SrMgAg2Sn2", "space_group": "P-3m1", "property": "plasma frequency and Fermi velocity", "method": {"name": "r²SCAN", "program": "The DFT code and BoltzTraP2 26.3.1", "known_error": "In our tests on 28 metals, its plasma frequencies missed the measured ones by 13% in the median and were mostly too high, most of all in the magnets Fe and FeSn, at 1.7 and 2.6 times the measured."}, "notes": ["BoltzTraP2 interpolated the bands from 173 irreducible k-points. The sums over the Fermi surface are at 300 K, without spin–orbit coupling. The plasma frequency is Drude's, unscreened. All electrons are taken to have one mean free path λ, which isn't calculated. Correlations that make electrons heavier are left out."], "values": {"plasma_frequency_eV": 4.62, "rms_fermi_velocity_1e5_m_per_s": 6.91, "resistivity_times_mean_free_path_1e-16_ohm_m2": 16.9, "lowest_plasma_frequency_eV": 4.01, "highest_plasma_frequency_eV": 4.89, "resistivity_times_mean_free_path_along_best_axis_1e-16_ohm_m2": 15.3, "resistivity_times_mean_free_path_along_worst_axis_1e-16_ohm_m2": 21.2}, "structure": {"cell": {"a": 4.694, "c": 7.755}, "sites": [["Sr", "1a", 0, 0, 0], ["Mg", "1b", 0, 0, 0.5], ["Ag", "2d", "1/3", "2/3", 0.3434], ["Sn", "2d", "1/3", "2/3", 0.7317]], "relaxed_in": "r²SCAN", "starting_structure": "a calculated one from the Alexandria database"}, "ground_state": {"method": "r²SCAN", "program": "dft", "energy_above_hull_meV_per_atom": 44, "magnetic_order": "none"}, "notes_on_the_results": {"notes": ["The plasma frequency is 4.89 eV in the ab plane and 4.01 along c, with a root mean square of 4.62. On their own k-mesh, these sums have 0.42 states per eV and atom at the Fermi level.", "The resistivity times λ is 15.3 × 10⁻¹⁶ Ω m² in the ab plane and 21.2 along c, with a harmonic mean of 16.9."]}, "run_times": {"this_property": ["r²SCAN single point with band energies, 2 runs (6 atoms, 375 k-points): 11 s (bands at 72 k-points) and 16 s (bands at 173 k-points) on 4 vCPUs (AMD EPYC).", "r²SCAN single point with band energies (6 atoms, 375 k-points, bands at 320 k-points): 12 s on 16 vCPUs (AMD EPYC).", "BoltzTraP2, band interpolation and Boltzmann transport, 2 runs (6 atoms, 5 bands): 8 s (173 irreducible k-points) and 9 s (72 irreducible k-points) on 4 vCPUs (Intel Xeon).", "Together these used 6.1 vCPU-minutes."]}}